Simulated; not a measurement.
{"formula": "RbTlO2", "space_group": "R-3m", "property": "quasiparticle band gap", "method": {"name": "G₀W₀ from r²SCAN, without phonons or spin–orbit coupling, but for the values that name the coupling", "program": "dft", "known_error": "In our tests on nine simple compounds of Tl, Pb or Bi, G₀W₀ from r²SCAN was 0.3 eV too wide on average with spin–orbit coupling."}, "notes": ["For the gap with spin–orbit coupling, each band edge is moved as the coupling moves it in r²SCAN.", "The DFT code gives the quasiparticle levels, and our own scripts extrapolate them in plane waves and k-points and interpolate them onto a denser mesh of k-points.", "Coordinates of k are in the reciprocal axes of the conventional cell."], "structure": {"cell": {"a": 3.484, "c": 19.192}, "sites": [["Rb", "3a", 0, 0, 0], ["Tl", "3b", 0, 0, 0.5], ["O", "6c", 0, 0, 0.2281]], "relaxed_in": "r²SCAN", "starting_structure": "a calculated one from the Materials Project"}, "values": {"band_gap_eV": 2.14, "gap_type": "indirect", "valence_top_at": "zone-boundary point k = (0.5, 0, 0.5)", "conduction_bottom_at": "Γ", "least_direct_gap_eV": 2.26, "least_direct_gap_at": "Γ", "numerical_error_eV": 0.06, "quasiparticle_weight_at_valence_top": 0.72, "quasiparticle_weight_at_conduction_bottom": 0.79, "gap_between_the_same_states_in_r²SCAN_eV": 1.29, "gap_between_the_same_states_with_bare_exchange_eV": 8.1, "band_gap_with_spin_orbit_eV": 2.11, "valence_top_with_spin_orbit_at": "zone-boundary point k = (0, 0, 1.5)", "least_direct_gap_with_spin_orbit_eV": 2.21}, "ground_state": {"method": "r²SCAN", "program": "dft", "energy_above_hull_meV_per_atom": 0, "band_gap_eV": 1.29, "band_gap_with_spin_orbit_eV": 1.27, "magnetic_order": "none"}, "notes_on_the_results": {"notes": ["On 256 k-points, with the screening and the empty bands cut off at 100 eV, G₀W₀'s gap is an unconverged 1.90 eV. Extrapolating the mesh, from 108 and 256 points, changes that by 0.00 eV. Extrapolating the basis, by runs with harder PAW files and cutoffs of up to 400 eV on a coarser mesh, and by a remainder that is fitted to higher cutoffs in small cells, changes it by +0.25 eV. The numerical error is about ±0.06 eV, mostly from the basis."]}, "run_times": {"this_property": ["G₀W₀@r²SCAN quasiparticle energies with their ground state, 6 runs (4 atoms): from 7 s (16 k-points, 170 bands, 100 eV screening cutoff) to 46 s (16 k-points, 1,243 bands, 400 eV screening cutoff) on 4 vCPUs (AMD EPYC), summing to 2.2 min.", "r²SCAN single point with band energies (4 atoms, 196 k-points, bands at 41 k-points): 5 s on 4 vCPUs (Intel Xeon 6975P-C).", "r²SCAN+SOC single point with band energies (4 atoms, 196 k-points, with a search for the band edges over many further k-points): 16 s on 4 vCPUs (Intel Xeon).", "Together these used 10 vCPU-minutes."]}}